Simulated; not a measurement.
{"formula": "Ag2CdI4", "space_group": "I-42m", "property": "phonon spectrum", "method": {"name": "harmonic phonons by finite displacements in r²SCAN+rVV10", "program": "The DFT code for the forces and phonopy 4.13 for the interpolation, with our own scripts for the force constants and sums", "known_error": "In our tests of r²SCAN on insulators without moments, the highest optical frequency at Γ, without any longitudinal shift, was typically 1.3% from the measured one (91 crystals) and the entropy at 298 K 1.2% (62), with nine in ten within about 6 and 4%, but one soft polar mode was 30% too low."}, "notes": ["The force constants are from frozen waves at 4 distinct wavevectors, on a superlattice that is at least 12 Å across.", "The LO–TO splitting is from Born charges and ε∞ found by perturbation theory with r²SCAN.", "The optical frequencies at Γ are without the shift of the longitudinal modes.", "The sums over the modes are given whether or not the crystal survives to each temperature, and leave out anharmonicity and thermal expansion.", "An instability between the calculated wavevectors could be missed, as could a weak one to a uniform strain.", "The Debye temperature is that of a Debye spectrum with the same mean frequency, and can lie far from the usual one, which rests on the sound waves.", "The dispersion's lines are in the reciprocal axes of the conventional cell, and run from Γ up to the wave that doubles the primitive cell. A point with * is interpolated, which is least sure for the lowest branches, and can make a real mode imaginary. At ζ = 0 the longitudinal modes have their shift for that direction.", "Wavevectors q are in the reciprocal axes of the conventional cell.", "The values leave out spin–orbit coupling.", "The remaining notes are on the crystal's structure and ground state.", "r²SCAN+rVV10 puts Cu's and Ag's filled d levels too high, so such a compound's gap is typically 1 to 2 eV too narrow, and can close.", "With spin–orbit coupling a gap in r²SCAN+rVV10 is usually too narrow, so it needn't be nearer the real one than the gap without."], "values": {"has_imaginary_modes": false, "highest_frequency_cm-1": 153, "optical_frequencies_at_gamma_cm-1": [31, 31, 34, 34, 35, 49, 81, 102, 106, 106, 106, 110, 110, 120, 129, 129, 145, 145], "highest_longitudinal_frequency_at_gamma_cm-1": 153, "frequencies_at_zone_boundary_cm-1": {"q = (1/2, 1/2, 0)": [15, 20, 22, 23, 25, 30, 36, 38, 54, 87, 95, 95, 107, 110, 110, 119, 123, 126, 133, 147, 148], "q = (0, 0, 1)": [20, 20, 23, 25, 25, 35, 35, 41, 42, 76, 103, 107, 107, 111, 111, 114, 124, 124, 142, 145, 145], "q = (1/2, 0, 1/2)": [21, 22, 26, 28, 32, 34, 39, 40, 45, 85, 91, 100, 106, 114, 115, 119, 120, 123, 130, 148, 151]}, "dispersion_cm-1": {"(ζ, 0, 0)": {"ζ = 0": [0, 0, 0, 31, 31, 34, 34, 35, 49, 81, 102, 106, 106, 107, 111, 119, 120, 129, 129, 145, 153], "ζ = 1/4*": [14, 15, 24, 29, 30, 34, 35, 35, 48, 81, 100, 102, 106, 110, 112, 118, 122, 127, 128, 146, 152], "ζ = 1/2*": [20, 22, 24, 27, 35, 35, 37, 41, 45, 85, 90, 104, 104, 111, 118, 118, 121, 123, 130, 148, 151], "ζ = 3/4*": [21, 22, 24, 29, 31, 33, 35, 42, 42, 81, 97, 104, 106, 111, 114, 118, 122, 122, 136, 147, 148], "ζ = 1": [20, 20, 23, 25, 25, 35, 35, 41, 42, 76, 103, 107, 107, 111, 111, 114, 124, 124, 142, 145, 145]}, "(ζ, ζ, 0)": {"ζ = 0": [0, 0, 0, 31, 31, 34, 34, 35, 49, 81, 102, 106, 106, 107, 111, 119, 120, 129, 129, 145, 153], "ζ = 1/8*": [9, 14, 19, 31, 31, 33, 34, 35, 49, 81, 102, 102, 106, 109, 111, 119, 121, 128, 129, 145, 153], "ζ = 1/4*": [15, 25, 26, 27, 30, 32, 33, 36, 49, 81, 98, 101, 105, 110, 111, 121, 123, 125, 129, 147, 151], "ζ = 3/8*": [17, 21, 23, 24, 30, 31, 34, 37, 52, 84, 96, 98, 107, 110, 110, 121, 123, 124, 131, 148, 148], "ζ = 1/2": [15, 20, 22, 23, 25, 30, 36, 38, 54, 87, 95, 95, 107, 110, 110, 119, 123, 126, 133, 147, 148]}, "(0, 0, ζ)": {"ζ = 0": [0, 0, 0, 31, 31, 34, 34, 35, 51, 81, 106, 106, 106, 108, 111, 111, 120, 129, 143, 145, 145], "ζ = 1/4*": [8, 8, 14, 30, 30, 33, 34, 34, 50, 81, 106, 106, 107, 107, 111, 111, 120, 129, 142, 145, 145], "ζ = 1/2*": [14, 14, 27, 29, 29, 30, 34, 34, 47, 80, 105, 106, 106, 109, 111, 111, 122, 127, 142, 145, 145], "ζ = 3/4*": [19, 19, 25, 26, 26, 35, 35, 37, 44, 77, 104, 107, 107, 111, 111, 112, 123, 125, 142, 145, 145], "ζ = 1": [20, 20, 23, 25, 25, 35, 35, 41, 42, 76, 103, 107, 107, 111, 111, 114, 124, 124, 142, 145, 145]}}, "density_of_states": {"bin_width_cm-1": 10, "percent_of_modes": [0, 5, 15, 18, 4, 1, 0, 0, 5, 6, 8, 13, 11, 4, 8, 2]}, "mean_frequency_cm-1": 80, "mean_frequency_by_element_cm-1": {"Ag": 69, "Cd": 94, "I": 82}, "debye_temperature_of_the_mean_frequency_K": 153, "widest_gap_cm-1": 21, "branch_groups": [{"branches": 9, "range_cm-1": [0, 55], "kinetic_energy_percent": {"I": 52, "Ag": 34, "Cd": 14}}, {"branches": 12, "range_cm-1": [76, 153], "kinetic_energy_percent": {"I": 61, "Ag": 25, "Cd": 14}}], "zero_point_energy_meV_per_atom": 14.9, "vibrational_free_energy_meV_per_atom": {"50 K": 11, "100 K": 0, "200 K": -39, "298 K": -90, "600 K": -290, "1000 K": -616}, "vibrational_entropy_J_per_K_mol_atoms": {"50 K": 15.3, "100 K": 28.7, "200 K": 44.7, "298 K": 54.4, "600 K": 71.7, "1000 K": 84.4}, "isochoric_heat_capacity_J_per_K_mol_atoms": {"50 K": 16.1, "100 K": 21.8, "200 K": 24.1, "298 K": 24.5, "600 K": 24.8, "1000 K": 24.9}, "isochoric_specific_heat_at_298_K_J_per_g_K": 0.206, "mean_on_site_force_constant_N_per_m": {"Ag": 41, "Cd": 77, "I": 64}, "rms_displacement_along_one_axis_at_298_K_Å": {"Ag": 0.233, "Cd": 0.197, "I": 0.189}, "rms_displacement_along_one_axis_at_0_K_Å": {"Ag": 0.061, "Cd": 0.053, "I": 0.051}, "rms_displacement_by_axis_at_298_K_Å": {"Ag": {"c": 0.225, "perpendicular to c": 0.237}, "Cd": {"c": 0.188, "perpendicular to c": 0.201}, "I": {"c": 0.191, "perpendicular to c": 0.187}}}, "structure": {"cell": {"a": 6.386, "c": 12.574}, "sites": [["Ag", "4d", 0, 0.5, 0.25], ["Cd", "2a", 0, 0, 0], ["I", "8i", 0.2339, 0.2339, 0.384]], "relaxed_in": "r²SCAN+rVV10", "starting_structure": "a calculated one from the Materials Project"}, "ground_state": {"method": "r²SCAN+rVV10", "program": "dft", "energy_above_hull_meV_per_atom": 21, "magnetic_order": "none"}, "notes_on_the_results": {"notes": ["The zone's boundary is listed only where a wave doubles the cell. The softest mode there has 51% of its kinetic energy on I, 34% on Ag and 15% on Cd."]}, "run_times": {"this_property": ["r²SCAN+rVV10 single point (7 atoms, 128 k-points): 13 s on 4 vCPUs (AMD EPYC).", "r²SCAN+rVV10 single point, 29 runs: from 11 s (7 atoms, 128 k-points) to 25 s (14 atoms, 64 k-points) on 16 vCPUs (AMD EPYC), summing to 9.3 min.", "r²SCAN DFPT permittivity and Born charges with their ground state (7 atoms, 75 k-points, further k-points of its own for the field's response): 17 s on 16 vCPUs (AMD EPYC).", "phonopy, phonon spectrum and thermal properties from given force constants (7 atoms): 1 s on 4 vCPUs (AMD EPYC).", "phonopy, phonon density of states from given force constants (7 atoms): 2 s on 4 vCPUs (AMD EPYC).", "phonopy, phonon dispersion from given force constants (7 atoms): 1 s on 4 vCPUs (AMD EPYC).", "Together these used 2.6 vCPU-hours."]}}